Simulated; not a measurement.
{"formula": "Ba2Nb2O7", "space_group": "C2/m", "property": "Seebeck coefficient against doping and temperature", "of": {"carriers": "holes"}, "method": {"name": "Boltzmann equation at a constant relaxation time, on HSE06's bands with spin–orbit coupling, as our own script fitted them to its levels and r²SCAN's", "program": "The DFT code and BoltzTraP2 26.3.1", "known_error": "In our only tests with gaps over 1 eV in r²SCAN, on three oxides and TiCoSb, whose gaps reach 2.2 eV, it fell short of all 14 measured coefficients, typically by a third."}, "notes": ["BoltzTraP2 interpolated the bands from 161 k-points that symmetry leaves distinct, and misses further points near the edges by about 2 meV.", "Each mass is that of one parabolic band with as many holes and the same conductivity or Seebeck coefficient.", "The values without an axis are for grains of all orientations side by side. In so low a symmetry the axes are the conductivity's principal ones, which are found anew at each doping and temperature.", "While one sign of carrier conducts, the coefficient depends on how the relaxation time changes with energy, and not on its length. The second set of values has scattering in proportion to the density of states, which in doped crystals missed measurements by more, nearly always falling short, and sometimes had the wrong sign.", "Doping only moves the Fermi level in the static crystal's bands, which is crude at 10²¹ per cm³. Phonon drag and polarons are left out, and whether the crystal can be so doped or so heated isn't calculated.", "The remaining notes are on the crystal's structure and ground state.", "In a wide-gap oxide of Ti, V, Nb, Ta, Mo or W, the gap in r²SCAN is typically 0 to 15% below the measured edge of absorption, by our tests."], "caution": "Some of these results are doubtful; see the notes after them.", "structure": {"cell": {"a": 8, "b": 10.5, "c": 5.454, "beta": 101.44}, "sites": [["Ba", "4g", 0, 0.3024, 0], ["Nb", "4i", 0.2239, 0, 0.4161], ["O", "2c", 0, 0, 0.5], ["O", "4i", 0.3845, 0, 0.7057], ["O", "8j", 0.2411, 0.1432, 0.2315]], "relaxed_in": "r²SCAN", "starting_structure": "a calculated one from the Alexandria database"}, "values": {"net_doping_per_cm3": [1e+18, 1e+19, 1e+20, 1e+21], "seebeck_coefficient_microvolt_per_K": {"300 K": [685, 487, 291, 110], "600 K": [764, 566, 368, 175], "900 K": [815, 617, 419, 224]}, "seebeck_coefficient_with_scattering_by_density_of_states_microvolt_per_K": {"300 K": [633, 435, 241, 62], "600 K": [713, 515, 317, 122], "900 K": [764, 566, 368, 171]}, "seebeck_coefficient_by_axis_microvolt_per_K": {"best conducting": {"300 K": [686, 487, 291, 108], "600 K": [759, 561, 363, 168], "900 K": [805, 607, 409, 212]}, "second": {"300 K": [686, 488, 292, 107], "600 K": [761, 563, 365, 171], "900 K": [811, 613, 415, 219]}, "third": {"300 K": [680, 482, 288, 125], "600 K": [791, 593, 396, 210], "900 K": [854, 656, 458, 265]}}, "conductivity_over_relaxation_time_1e18_per_ohm_m_s": {"300 K": [0.0082, 0.082, 0.81, 7.0], "600 K": [0.0051, 0.051, 0.51, 4.3], "900 K": [0.0032, 0.032, 0.32, 2.8]}, "conductivity_over_relaxation_time_by_axis_1e18_per_ohm_m_s": {"best conducting": {"300 K": [0.012, 0.12, 1.2, 10], "600 K": [0.0073, 0.073, 0.72, 6.1], "900 K": [0.0044, 0.044, 0.43, 3.9]}, "second": {"300 K": [0.0098, 0.098, 0.97, 8.4], "600 K": [0.0061, 0.061, 0.6, 5.1], "900 K": [0.0037, 0.037, 0.37, 3.3]}, "third": {"300 K": [0.003, 0.03, 0.29, 2.4], "600 K": [0.002, 0.02, 0.2, 1.8], "900 K": [0.0015, 0.015, 0.15, 1.4]}}, "fermi_level_below_the_valence_band_top_eV": {"300 K": [-0.15, -0.09, -0.02, 0.06], "600 K": [-0.36, -0.24, -0.12, 0.01], "900 K": [-0.6, -0.42, -0.24, -0.05]}, "conductivity_mass_in_electron_masses": {"300 K": [3.4, 3.4, 3.5, 4.0], "600 K": [5.5, 5.5, 5.6, 6.5], "900 K": [8.8, 8.8, 8.9, 9.9]}, "seebeck_mass_in_electron_masses": {"300 K": [4.4, 4.4, 4.4, 4.0], "600 K": [4.1, 4.1, 4.0, 3.9], "900 K": [4.0, 4.0, 4.0, 3.9]}, "highest_power_factor_over_relaxation_time_1e10_W_per_m_K2_s": {"300 K": 9.8, "600 K": 13, "900 K": 14}, "doping_at_that_power_factor_per_cm3": {"300 K": 5e+20, "600 K": 9e+20, "900 K": 1e+21}, "seebeck_coefficient_at_that_power_factor_microvolt_per_K": {"300 K": 166, "600 K": 188, "900 K": 224}, "gap_of_these_bands_eV": 5.81}, "ground_state": {"method": "r²SCAN", "program": "dft", "energy_above_hull_meV_per_atom": 105, "magnetic_order": "none"}, "notes_on_the_results": {"notes": ["The bands are r²SCAN's, corrected by a fit to HSE06's own levels at 56 k-points. Near the edges the fit misses a point that is left out of it by about 3 meV, on average.", "The bands have a gap of 5.81 eV, against a gap of 4.81 eV in r²SCAN with spin–orbit coupling.", "Within 0.3 eV of their top, the valence bands have maxima at a point near k = (0, 0.4, 0) (2 valleys), at the zone-boundary point k = (0, 0, 0.5) (one valley, 0.09 eV lower), at the zone-boundary point k = (0, 1, 0.5) (one valley, 0.12 eV lower), at a point near k = (0, 0, 0.25) (2 valleys, 0.15 eV lower) and further off at other points. Here k is in the reciprocal axes of the conventional cell. Valleys with a barrier of under 15 meV between them count as one.", "The highest power factor is sought among the dopings of 10¹⁷ to 10²¹ per cm³ that give the coefficient the carriers' own sign, and leave the Fermi level within 0.5 eV of the gap. At 900 K it is still rising at one of those limits.", "The remaining notes are on the crystal's structure and ground state.", "Another structure of this formula, one built by analogy with a form of Sr₂Nb₂O₇, in space group Cmc2_1, lies 95 meV per atom below the crystal."]}, "run_times": {"this_property": ["r²SCAN+SOC single point with band energies, 5 runs (11 atoms, 48 k-points): from 6 s (bands at 4 k-points) to 29 s (bands at 129 k-points) on 16 vCPUs (AMD EPYC), summing to 67 s.", "Gaussian-process model of a hybrid's correction to the bands, 3 runs: 2 to 3 s each on 4 vCPUs (Intel Xeon), summing to 8 s.", "HSE06+SOC single point with band energies, 2 runs (11 atoms, 16 k-points, light settings): 54 s (bands at 20 k-points) and 95 s (bands at 27 k-points) on 16 vCPUs (AMD EPYC).", "BoltzTraP2, band interpolation and Boltzmann transport (11 atoms, 14 bands, 161 irreducible k-points): 10 s on 4 vCPUs (Intel Xeon).", "BoltzTraP2, band interpolation and search for valleys (11 atoms, 14 bands, 161 irreducible k-points): 5 s on 4 vCPUs (Intel Xeon).", "Together these used 59 vCPU-minutes."]}}